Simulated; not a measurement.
{"material": "amorphous SiO₂/largely crystalline HfO₂ with an oxide layer of 75% Pb and 25% Cs", "family": "dipole layers between amorphous silica and largely crystalline hafnia", "design": {"dopant": "Cs", "codopant": "Pb", "share": 75}, "added_cations_1e14_per_cm2": {"Cs": 1.81, "Pb": 5.44}, "method": "Learned potentials made this structure. NEP89 quenched the two films, and PET-MAD relaxed them, and then, with every mass set to 25 u, melted the middle of the stack at 5000 K, held it at 3200 K for 4.5 ps, cooled it to 1400 K in 9 ps and then to 100 K, and relaxed it. r²SCAN at 500 eV (PAW, Γ point, dipole correction) then relaxed it for up to 12 steps, towards 0.12 eV/Å. Atoms tagged 0 stayed where the potentials put them, and those tagged 2 moved as one body. The undoped stacks' and crystalline oxides' values were calculated beforehand in the DFT code, with the same PAW files. A threshold shift is the vacuum step of a blank, which is the same stack with a layer of HfO₂, less this stack's.", "check_against_measurements": "This method missed its check: for six elements, differences between mean shifts were 0.32 V off, where 0.25 was allowed and predicting no change gives 0.44. That supports a large change's direction, and not its size. The other quantities are unchecked. No measured shift was compared for Cs. No measured shift was compared for Pb.", "limits": "There is no silicon channel, gate metal or fixed charge, and the layer was put at the interface by hand. The potentials have no explicit long-range electrostatics. PET-MAD's energies favour large dipoles more than r²SCAN's do, so it probably exaggerates differences between layers. The slab's free faces can set its gap. The melt's height is fixed by an assumed volume for each oxide, which the added thickness mostly repeats.", "note": "This is one small glass. Its step scatters from glass to glass by 0.6 to 1.2 V, depending on the layer, so only the mean of many is a prediction. A state's shares are as the DFT code divides it among the atoms, and another division would give other shares.", "zero_of_the_shifts": "The blank only adds HfO₂ to HfO₂, which should shift nothing, yet its vacuum step lies 0.26 ± 0.05 V from that of the stack with no layer, for an unknown cause. So the zero of these shifts is unsure by about that much, and those from the blank were mostly more negative than the measured ones.", "threshold_shift_of_all_cells_V": {"mean": -1.32, "standard_error": 0.08, "cells": 127, "mean_from_the_stack_with_no_layer": -1.052}, "r2SCAN": {"vacuum_step_hafnia_less_silica_eV": -0.087, "slab_gap_eV": 3.128, "highest_filled_state_shares": {"O": 0.73, "Si": 0.01, "Hf": 0.04, "Cs": 0.0, "Pb": 0.23}, "lowest_empty_state_shares": {"O": 0.4, "Si": 0.02, "Hf": 0.05, "Cs": 0.01, "Pb": 0.53}, "threshold_shift_V": -0.888, "largest_force_left_eV_per_angstrom": 0.072, "dopants": {"Cs": {"effective_coordination_number": 7.58, "oxygen_bond_angstrom": 3.037, "share_of_its_oxygens_on_Si": 0.8, "share_of_its_oxygens_on_Hf": 0.2}, "Pb": {"effective_coordination_number": 3.76, "oxygen_bond_angstrom": 2.388, "share_of_its_oxygens_on_Si": 0.21, "share_of_its_oxygens_on_Hf": 0.79}}, "Si_O_Si_bridges": 46, "oxygens_on_one_Si": 4, "O_O_bonds": 0}, "structure_from_the_learned_potentials": {"cell_angstrom": [10.5, 10.5, 30.0], "elements": "O O O O O O Si O Si Si Si O O O O O Si Si Si O O O O O O Si Si Si O O O Si O O O O Si O O O O Si O O O O Si Si O O Si Si O O Si O O O O O Si Si Si Si O O O Si O O O Si O O Hf O O Hf O Hf O O O Hf O Hf O O O O Hf O Hf Hf Hf Hf O O O O O O Hf O O O Hf O Hf O O O O Hf O O Hf Hf O O O Hf O O Hf O Hf O O O Hf Hf O O O Hf Hf O O O O Hf O O O Cs Pb O Pb O Cs Pb O Pb Pb O Pb O O", "tags": "101110011011010001010010011000100001011110010000100011110011111001010101211122122221221112212111211211222111121122221212211221122111221221112221111111111111111", "positions_angstrom": [[7.876, 2.667, 9.826], [5.072, 6.774, 6.567], [5.735, 5.886, 9.928], [7.925, 4.382, 11.76], [1.508, 8.247, 11.908], [7.881, 7.636, 6.23], [1.552, 8.604, 6.572], [5.901, 8.353, 10.945], [4.182, 5.46, 9.898], [4.148, 9.952, 6.405], [8.394, 0.13, 11.767], [3.408, 6.62, 10.762], [2.979, 3.093, 6.474], [3.686, 2.107, 12.538], [3.766, 5.393, 8.297], [9.77, 1.144, 8.662], [4.413, 2.364, 6.706], [5.902, 8.951, 12.474], [8.202, 1.289, 9.066], [3.972, 4.062, 10.718], [1.189, 4.68, 8.056], [5.832, 3.13, 6.398], [1.999, 0.191, 12.272], [2.469, 7.542, 7.437], [9.342, 5.638, 5.509], [1.881, 6.81, 11.258], [3.578, 0.573, 11.991], [9.357, 4.074, 5.956], [6.7, 7.83, 8.422], [0.802, 9.751, 7.436], [1.06, 6.679, 9.887], [0.252, 5.694, 8.917], [4.373, 0.968, 5.858], [9.897, 6.681, 7.917], [2.63, 5.498, 5.974], [8.02, 6.843, 10.516], [3.447, 0.871, 8.859], [8.414, 1.725, 12.164], [0.765, 9.883, 10.015], [5.984, 2.629, 11.678], [1.564, 5.76, 12.445], [7.42, 2.819, 6.678], [1.883, 1.278, 8.676], [4.838, 4.476, 13.275], [0.444, 3.66, 5.868], [4.423, 2.023, 8.294], [1.805, 4.212, 6.599], [0.62, 0.262, 8.675], [7.269, 9.857, 12.591], [3.784, 10.035, 7.998], [9.432, 7.019, 6.376], [6.34, 7.835, 6.844], [4.603, 9.99, 12.622], [9.768, 4.94, 9.987], [6.568, 7.277, 9.941], [0.196, 4.232, 14.084], [8.34, 2.939, 5.27], [7.462, 1.465, 7.611], [0.494, 7.029, 18.033], [3.783, 0.581, 10.394], [4.623, 3.421, 12.123], [8.818, 5.601, 11.155], [0.253, 5.72, 13.528], [3.541, 6.37, 7.022], [8.438, 3.956, 7.354], [7.981, 0.085, 10.156], [2.795, 9.296, 5.7], [7.528, 2.87, 11.388], [5.598, 9.187, 6.28], [9.882, 10.047, 12.131], [0.24, 7.899, 5.833], [0.886, 9.7, 11.605], [7.847, 3.154, 22.712], [9.252, 5.061, 21.021], [10.393, 6.664, 19.96], [8.168, 3.43, 18.984], [7.846, 10.155, 22.713], [4.008, 1.4, 23.21], [5.858, 6.029, 16.739], [1.342, 6.649, 24.305], [7.89, 1.402, 24.67], [10.374, 6.651, 22.911], [10.374, 3.151, 22.913], [7.29, 6.828, 20.615], [2.637, 4.9, 24.681], [1.343, 3.149, 24.305], [9.198, 8.173, 21.075], [0.364, 6.815, 14.69], [1.408, 8.073, 20.269], [7.89, 4.901, 24.668], [6.597, 3.148, 24.299], [8.503, 6.584, 19.029], [9.26, 4.9, 23.197], [2.796, 3.072, 20.538], [0.16, 0.916, 17.627], [9.676, 3.135, 20.301], [0.196, 1.399, 24.725], [1.309, 5.274, 20.309], [1.284, 1.936, 16.367], [5.45, 1.398, 24.73], [0.224, 2.674, 18.73], [3.256, 4.61, 16.308], [1.343, 10.148, 24.305], [0.196, 4.9, 24.727], [2.596, 6.653, 22.723], [6.07, 5.75, 19.491], [7.113, 1.826, 17.873], [3.819, 4.813, 21.103], [7.409, 5.096, 17.934], [10.373, 10.149, 22.914], [8.805, 1.196, 17.055], [3.896, 1.508, 21.077], [5.121, 10.149, 22.918], [6.597, 6.648, 24.298], [2.637, 1.403, 24.682], [5.45, 8.398, 24.73], [2.014, 8.532, 18.093], [9.26, 1.4, 23.198], [3.5, 3.329, 18.698], [2.595, 3.154, 22.722], [7.848, 6.653, 22.712], [2.967, 6.59, 20.601], [3.309, 6.635, 18.621], [2.638, 8.402, 24.679], [4.009, 8.399, 23.208], [6.763, 8.676, 20.344], [4.358, 5.054, 17.834], [5.45, 4.899, 24.73], [7.889, 8.401, 24.667], [7.062, 0.683, 19.481], [1.282, 10.367, 20.773], [8.303, 10.096, 20.558], [0.196, 8.398, 24.727], [5.121, 3.149, 22.918], [9.568, 6.162, 12.457], [6.597, 10.148, 24.3], [9.261, 8.399, 23.197], [8.682, 5.36, 16.475], [2.296, 10.33, 19.125], [3.967, 8.277, 21.121], [5.121, 6.648, 22.916], [4.008, 4.899, 23.209], [2.595, 10.155, 22.723], [3.632, 8.872, 17.024], [1.161, 1.824, 20.919], [0.833, 2.869, 11.571], [3.537, 2.261, 16.43], [5.867, 7.875, 13.646], [4.781, 10.135, 19.879], [6.049, 3.558, 17.488], [3.173, 7.235, 14.603], [9.523, 7.555, 16.352], [0.736, 9.55, 16.996], [0.615, 4.238, 16.388], [5.727, 9.068, 16.573], [5.707, 0.712, 17.024], [6.492, 5.662, 14.469], [10.119, 10.257, 19.584], [9.002, 1.447, 21.16]]}, "structure_after_r2SCAN": {"cell_angstrom": [10.5, 10.5, 30.0], "elements": "O O O O O O Si O Si Si Si O O O O O Si Si Si O O O O O O Si Si Si O O O Si O O O O Si O O O O Si O O O O Si Si O O Si Si O O Si O O O O O Si Si Si Si O O O Si O O O Si O O Hf O O Hf O Hf O O O Hf O Hf O O O O Hf O Hf Hf Hf Hf O O O O O O Hf O O O Hf O Hf O O O O Hf O O Hf Hf O O O Hf O O Hf O Hf O O O Hf Hf O O O Hf Hf O O O O Hf O O O Cs Pb O Pb O Cs Pb O Pb Pb O Pb O O", "tags": "101110011011010001010010011000100001011110010000100011110011111001010101211122122221221112212111211211222111121122221212211221122111221221112221111111111111111", "positions_angstrom": [[7.859, 2.674, 9.799], [5.072, 6.774, 6.567], [5.73, 5.899, 9.93], [7.927, 4.401, 11.722], [1.501, 8.249, 11.866], [7.881, 7.636, 6.23], [1.552, 8.604, 6.572], [5.934, 8.367, 10.958], [4.182, 5.458, 9.896], [4.148, 9.952, 6.405], [8.418, 0.167, 11.76], [3.409, 6.626, 10.741], [2.979, 3.093, 6.474], [3.678, 2.11, 12.502], [3.766, 5.393, 8.297], [9.77, 1.144, 8.662], [4.413, 2.364, 6.706], [5.94, 9.008, 12.474], [8.202, 1.289, 9.066], [3.966, 4.044, 10.665], [1.189, 4.68, 8.056], [5.832, 3.13, 6.398], [2.021, 0.183, 12.252], [2.469, 7.542, 7.437], [9.342, 5.638, 5.509], [1.871, 6.823, 11.203], [3.59, 0.577, 11.972], [9.357, 4.074, 5.956], [6.7, 7.83, 8.422], [0.802, 9.751, 7.436], [1.075, 6.718, 9.818], [0.252, 5.694, 8.917], [4.373, 0.968, 5.858], [9.897, 6.681, 7.917], [2.63, 5.498, 5.974], [8.032, 6.84, 10.447], [3.447, 0.871, 8.859], [8.42, 1.762, 12.137], [0.765, 9.878, 10.003], [5.98, 2.641, 11.647], [1.504, 5.749, 12.342], [7.42, 2.819, 6.678], [1.883, 1.278, 8.676], [4.778, 4.485, 13.228], [0.444, 3.66, 5.868], [4.423, 2.023, 8.294], [1.805, 4.212, 6.599], [0.62, 0.262, 8.675], [7.3, 9.907, 12.59], [3.784, 10.035, 7.998], [9.432, 7.019, 6.376], [6.34, 7.835, 6.844], [4.636, 10.026, 12.605], [9.798, 4.935, 9.996], [6.568, 7.283, 9.944], [0.113, 4.364, 14.053], [8.34, 2.939, 5.27], [7.462, 1.465, 7.611], [0.387, 7.235, 17.638], [3.806, 0.563, 10.377], [4.61, 3.427, 12.089], [8.821, 5.618, 11.129], [0.225, 5.827, 13.462], [3.541, 6.37, 7.022], [8.438, 3.956, 7.354], [7.992, 0.089, 10.153], [2.795, 9.296, 5.7], [7.519, 2.892, 11.363], [5.598, 9.187, 6.28], [9.903, 10.085, 12.125], [0.24, 7.899, 5.833], [0.897, 9.709, 11.594], [7.72, 3.366, 22.276], [9.114, 5.275, 20.597], [10.278, 6.872, 19.553], [8.144, 3.614, 18.529], [7.719, 10.367, 22.277], [3.881, 1.612, 22.774], [5.733, 6.176, 16.396], [1.216, 6.861, 23.869], [7.764, 1.614, 24.234], [10.248, 6.863, 22.475], [10.247, 3.363, 22.477], [7.189, 7.043, 20.206], [2.511, 5.112, 24.245], [1.216, 3.361, 23.869], [9.082, 8.38, 20.642], [0.423, 6.992, 14.53], [1.29, 8.278, 19.86], [7.763, 5.113, 24.232], [6.47, 3.36, 23.863], [8.398, 6.792, 18.609], [9.133, 5.112, 22.761], [2.653, 3.26, 20.118], [0.118, 1.097, 17.23], [9.602, 3.338, 19.911], [0.07, 1.612, 24.289], [1.172, 5.451, 19.878], [1.26, 2.136, 16.006], [5.324, 1.611, 24.295], [0.198, 2.859, 18.36], [3.13, 4.752, 16.016], [1.216, 10.36, 23.869], [0.069, 5.113, 24.291], [2.47, 6.865, 22.288], [5.977, 5.924, 19.113], [7.061, 2.0, 17.41], [3.688, 5.014, 20.656], [7.328, 5.278, 17.582], [10.246, 10.361, 22.478], [8.781, 1.395, 16.629], [3.751, 1.69, 20.645], [4.994, 10.361, 22.482], [6.47, 6.86, 23.862], [2.511, 1.615, 24.246], [5.323, 8.61, 24.294], [1.931, 8.736, 17.662], [9.134, 1.612, 22.762], [3.428, 3.44, 18.31], [2.468, 3.366, 22.286], [7.721, 6.865, 22.276], [2.845, 6.797, 20.178], [3.21, 6.811, 18.211], [2.511, 8.614, 24.243], [3.883, 8.611, 22.772], [6.658, 8.886, 19.905], [4.278, 5.182, 17.526], [5.323, 5.111, 24.294], [7.762, 8.613, 24.231], [6.97, 0.891, 19.026], [1.194, 10.554, 20.366], [8.198, 10.312, 20.121], [0.069, 8.61, 24.291], [4.994, 3.361, 22.482], [9.528, 6.261, 12.407], [6.47, 10.36, 23.864], [9.134, 8.611, 22.761], [8.472, 5.633, 16.027], [2.166, 10.534, 18.681], [3.844, 8.493, 20.676], [4.995, 6.86, 22.48], [3.881, 5.111, 22.773], [2.468, 10.368, 22.287], [3.548, 9.052, 16.607], [1.023, 2.003, 20.543], [0.796, 2.847, 11.834], [3.529, 2.426, 15.96], [5.931, 7.982, 13.68], [4.685, 10.357, 19.448], [5.961, 3.727, 17.097], [3.285, 7.106, 14.372], [9.45, 7.842, 15.99], [0.633, 9.726, 16.563], [0.658, 4.422, 16.328], [5.684, 9.181, 16.274], [5.698, 0.894, 16.508], [6.636, 5.716, 14.328], [10.021, 10.466, 19.166], [8.878, 1.662, 20.721]]}, "run_times": ["melt and quench of 2 cells with the learned potential PET-MAD, 64 runs (159 atoms): 3,173 to 6,071 s each on 4 vCPUs (AMD EPYC).", "r²SCAN relaxation, 127 runs (159 atoms): 117 to 1,198 s each on 16 vCPUs (AMD EPYC, Intel Xeon).", "HSE06 single point, 4 runs (159 atoms): 474 to 796 s each on 16 vCPUs (AMD EPYC, Intel Xeon)."]}